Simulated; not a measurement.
{"formula": "SrHgPaCl6", "space_group": "P-31c", "property": "band gap", "method": {"name": "HSE06, without phonons or spin–orbit coupling", "program": "dft", "known_error": "We have no test on such magnets, and in our tests on four magnetic dioxides of actinides HSE06 missed the measured gap by 0.3 eV on average."}, "notes": ["The least direct gap is taken within one spin.", "Spin–orbit coupling, which is left out, splits a partly filled f shell, and may change this gap markedly.", "The remaining notes are on the crystal's structure and ground state.", "Few compounds of Pa have been made, so a missing competing phase is likelier than usual.", "A partly filled 5f shell has several states in r²SCAN, and a calculation can end in one that is up to 0.1 eV per atom above the lowest, with another gap and another ranking of the magnetic orders.", "r²SCAN puts the filled 5f levels of protactinium too high and the empty ones too low, so the real gap may be much wider than r²SCAN's, as it was by 1.5 to 2 eV in our tests of three dioxides.", "r²SCAN+rVV10 can choose the wrong magnetic order, or give one to a crystal that really has none."], "caution": "The crystal's structure or ground state is in some doubt; see the notes after the results.", "values": {"band_gap_eV": 2.98, "gap_type": "indirect", "valence_top_at": "Γ", "conduction_bottom_at": "M", "least_direct_gap_eV": 3.1, "least_direct_gap_at": "Γ", "band_gap_with_spin_orbit_eV": null}, "structure": {"cell": {"a": 7.498, "c": 13.298}, "sites": [["Sr", "2c", "1/3", "2/3", 0.25], ["Hg", "2b", 0, 0, 0], ["Pa", "2d", "2/3", "1/3", 0.25], ["Cl", "12i", 0.0243, 0.4047, 0.6337]], "relaxed_in": "r²SCAN+rVV10", "starting_structure": "a calculated one from the Alexandria database"}, "ground_state": {"method": "r²SCAN+rVV10", "program": "dft", "energy_above_hull_meV_per_atom": 136, "band_gap_eV": 1.24, "band_gap_with_spin_orbit_eV": 0.98, "magnetic_order": "ferromagnetic", "kind_of_order_is_decided_in_this_method": false}, "notes_on_the_results": {"notes": ["Both edges belong to the majority spin.", "HSE06 with spin–orbit coupling isn't set up here for magnets. The change that the coupling makes in r²SCAN+rVV10 would leave a gap of 2.72 eV, but what it does to this partly filled shell there needn't hold in HSE06.", "The remaining notes are on the crystal's structure and ground state.", "The crystal's relaxation moved far from the starting structure.", "The crystal's strongest bonds, judged by their lengths, formed layers before its relaxation, and now form a three-dimensional network.", "The ground state's moments on protactinium are the spins alone, without the orbital moments that spin–orbit coupling brings. The real moments on protactinium, and their order, may be quite different, or they may vanish.", "The magnetic order is undecided, since the lowest states are too close to rank with confidence. The spins lie 7.5 Å or more apart and hardly couple, so they would be paramagnetic at all but the lowest temperatures."]}, "run_times": {"this_property": ["HSE06 single point with band energies (18 atoms, 12 k-points, bands at 3 k-points, spin-polarised): 5.7 min on 16 vCPUs (Intel Xeon).", "HSE06 single point with band energies (18 atoms, 12 k-points, bands at 3 k-points, spin-polarised): 2.9 min on 32 vCPUs (Intel Xeon).", "PBEsol+U single point, 2 runs (18 atoms, 2×2×2 k-mesh, spin-polarised): 22 to 35 s each on 4 vCPUs (Intel Xeon).", "PBEsol+U search for the lowest filling of the orbitals (18 atoms, 2×2×2 k-mesh, spin-polarised, light settings): 14 s on 4 vCPUs (Intel Xeon).", "Together these used 3.1 vCPU-hours."]}}